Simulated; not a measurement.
{"formula": "C6H12Ga4O18P6", "space_group": "P-1", "property": "band gap", "method": {"name": "HSE06, without phonons or spin–orbit coupling, but for the values that name the coupling", "program": "dft"}, "notes": ["Coordinates of k are in the reciprocal axes of the conventional cell."], "structure": {"cell": {"a": 5.083, "b": 7.991, "c": 12.293, "alpha": 91.52, "beta": 100.61, "gamma": 90.55}, "sites": [["Ga", "2i", 0.0051, 0.1147, 0.2389], ["Ga", "2i", 0.4569, 0.4408, 0.6901], ["H", "2i", -0.0298, 0.3863, 0.9596], ["H", "2i", 0.0589, 0.8334, 0.042], ["H", "2i", 0.2386, 0.8944, 0.4882], ["H", "2i", 0.4318, 0.1421, 0.9466], ["H", "2i", 0.4148, 0.9839, 0.6131], ["H", "2i", 0.4642, 0.3608, 0.9487], ["C", "2i", 0.0534, 0.2709, 0.9318], ["C", "2i", 0.3535, 0.2578, 0.9775], ["C", "2i", 0.4382, 0.934, 0.5316], ["P", "2i", 0.004, 0.7331, 0.2169], ["P", "2i", 0.3646, 0.2512, 0.4494], ["P", "2i", 0.4416, 0.2592, 0.1256], ["O", "2i", 0.0889, 0.2062, 0.3764], ["O", "2i", 0.1111, 0.0997, 0.7483], ["O", "2i", 0.1454, 0.4156, 0.7475], ["O", "2i", 0.2567, 0.7761, 0.8517], ["O", "2i", 0.2904, 0.1106, 0.1662], ["O", "2i", 0.3029, 0.7296, 0.2642], ["O", "2i", 0.3046, 0.3153, 0.5587], ["O", "2i", 0.3725, 0.4268, 0.1726], ["O", "2i", 0.475, 0.6308, 0.6097]], "relaxed_in": "r²SCAN+rVV10", "starting_structure": "a measured one from the Crystallography Open Database"}, "values": {"band_gap_eV": 6.71, "gap_type": "indirect", "valence_top_at": "zone-boundary point k = (0, 0.5, −0.5)", "conduction_bottom_at": "Γ", "least_direct_gap_eV": 6.78, "least_direct_gap_at": "Γ", "band_gap_with_spin_orbit_eV": 6.71}, "ground_state": {"method": "r²SCAN+rVV10", "program": "dft", "energy_above_hull_meV_per_atom": 9, "band_gap_eV": 5.5, "magnetic_order": "none"}, "notes_on_the_results": {"notes": ["Spin–orbit coupling doesn't change the gap in r²SCAN on this structure, and so is taken not to change HSE06's."], "on_the_method": {"known_error": "In our tests on 19 crystals other than halides to which it gave over 6 eV, HSE06 missed the measured gap, mostly an edge of absorption, by 0.65 eV on average, and was usually too narrow."}}, "run_times": {"this_property": ["HSE06 single point with band energies (46 atoms, 16 k-points, bands at 4 k-points): 33 s on 16 vCPUs (AMD EPYC).", "r²SCAN single point, 2 runs (46 atoms): 11 s (24 k-points) and 28 s (96 k-points) on 16 vCPUs (AMD EPYC).", "r²SCAN single point with band energies, 2 runs (46 atoms, 24 k-points): 17 s (bands at 29 k-points) and 47 s (bands at 107 k-points) on 16 vCPUs (AMD EPYC).", "r²SCAN+SOC single point with band energies (46 atoms, 24 k-points, with a search for the band edges over many further k-points): 38 s on 16 vCPUs (AMD EPYC).", "Together these used 46 vCPU-minutes.", "Of these, the runs added for a study of the band edges with spin–orbit coupling (methods run: r²SCAN, r²SCAN+SOC) used 38 vCPU-minutes.", "A calculation may also rest on runs that weren't added for it."]}}